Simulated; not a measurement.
{"formula": "Pt5Cu2Al", "space_group": "Pbam", "property": "optical response and colour of a metal", "method": {"name": "r²SCAN", "program": "dft", "known_error": "In our tests on 21 metals, its reflectance near 633 nm missed the measured one by 4 percentage points in the median, but by 19 to 28 in copper, TiN and AuAl₂, and in an earlier test by 38 in VN."}, "notes": ["The spectrum is that of independent particles, without local fields or spin–orbit coupling. The free electrons' damping isn't calculated, but taken as 0.1 eV. The transitions between bands are smeared by 0.1 eV, and their lifetimes, which would smooth peaks and dips, are left out.", "A reflectance is a flat surface's at normal incidence, and the colour is that of its mirror reflection in daylight. They and ε are means over polarisations. The film is free-standing and has that mean ε, and the sunlight is AM1.5G. The sphere is far smaller than the wavelength, and a value for a range is a mean over photon energy.", "r²SCAN puts the filled d bands of Cu too high, so any transitions from them begin too low, in a true metal by some tenths of an eV.", "The lowest plasmon is taken as the first energy at which ε₁ rises through zero with an ε₂ under 2, or under 5 if that zero is sharp."], "values": {"unscreened_plasma_energy_of_free_electrons_eV": 4.09, "least_unscreened_plasma_energy_over_polarisations_eV": 3.37, "polarisation_of_plasmon_and_onset": "along a", "lowest_plasmon_eV": null, "interband_onset_eV": null, "reflectance_percent": {"450 nm": 60, "550 nm": 65, "633 nm": 68, "650 nm": 69}, "permittivity_at_633_nm": {"ε1": -13, "ε2": 21}, "interband_ε2": {"0.5 eV": 112, "0.75 eV": 89, "1 eV": 68, "1.25 eV": 45, "1.5 eV": 32, "2 eV": 20, "3 eV": 11, "5 eV": 5.6}, "plasmonic_quality_−ε1/ε2_at_633_nm": 0.61, "colour_CIELAB": {"L*": 84, "a*": 1, "b*": 4, "C*": 4}, "sunlight_absorbed_by_an_opaque_piece_percent": 30, "daylight_through_a_10_nm_film_percent": 22, "width_of_hyperbolic_range_eV": 0.0, "absorption_of_a_small_sphere_in_water_um2_per_um3": {"400 to 700 nm": 16, "700 to 1350 nm": 3.2}, "mean_interband_ε2_from_800_to_2500_nm": 66}, "structure": {"cell": {"a": 5.371, "b": 10.697, "c": 3.935}, "sites": [["Pt", "2a", 0, 0, 0], ["Pt", "4g", 0.0392, 0.2593, 0], ["Pt", "4h", 0.2121, 0.6111, 0.5], ["Cu", "4h", 0.2099, 0.8663, 0.5], ["Al", "2c", 0, 0.5, 0]], "relaxed_in": "r²SCAN", "starting_structure": "a calculated one from the Alexandria database"}, "ground_state": {"method": "r²SCAN", "program": "dft", "energy_above_hull_meV_per_atom": 22, "magnetic_order": "none"}, "notes_on_the_results": {"notes": ["The free electrons' plasma energy is 4.09 eV (4.5 along a, 4.2 along b and 3.4 along c). The plasmon is given for light polarised along a, where the crystal conducts best. That polarisation's ε₁ first rises through zero at 5.52 eV, but with an ε₂ of 5.1 that is too damped to count as a plasmon. That polarisation has no plasmon up to 24 eV.", "For light polarised along a, the ε₂ of the transitions between bands is already over 1 at 0.3 eV, the lowest energy that is looked at, so no onset is given.", "At 633 nm, depending on the polarisation, it reflects 67% along a, 69% along b and 68% along c, a contrast of 2 points.", "The absorption of a small sphere of it in water has no strong, clear peak between 0.5 and 5 eV, but rises to 78 μm² per μm³ by 5 eV. The sphere's plasmon needs ε₁ near −3.5 and a small ε₂.", "From 0.47 eV to 0.69 eV, ε₁ is negative for one polarisation and positive for another, and that is the widest of several such stretches. But to count as hyperbolic it has to be larger in size than ε₂ in both, and no such range is 0.05 eV wide. Within that stretch it comes nearest at 0.60 eV, where ε is −45 + 96i along a, −47 + 102i along b and 15 + 120i along c."]}, "run_times": {"this_property": ["r²SCAN single point with independent-particle optics (16 atoms, 252 k-points, 126-point k-mesh for the optics, 253 bands, k·p interpolation between the k-points): 7.5 min on 4 vCPUs (Intel Xeon)."]}}